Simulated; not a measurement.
{"formula": "SnNb3(PO4)6", "space_group": "R3", "property": "electric field gradients and quadrupole couplings", "method": {"name": "r²SCAN", "program": "dft", "known_error": "In our tests on 74 crystals, none a known magnet or with a U, 83 quadrupole couplings lay typically 10% from the measured ones, but small ones can be far off, and in four salts with nearly degenerate d orbitals Fe's Mössbauer splittings were mostly 1.6 to 3 times too large."}, "notes": ["The gradients are for atoms at rest. Vzz is the tensor's principal value of largest size. A coupling is the size of eQVzz/h, for the isotope's tabulated quadrupole moment Q (Stone, IAEA, INDC(NDS)-0833, 2021). A site's number counts its element's sites in the structure's order.", "Spin–orbit coupling is left out, which can move the gradients at and beside Sn. In our tests it moved some heavy elements' by next to nothing, and Bi's in Bi₂Se₃ by over half.", "The gradients are those of the magnetic state, whose order, uneven filling of the orbitals or slight distortion can give a site a gradient or an asymmetry that the structure's symmetry forbids. Where it makes a site's atoms differ, the largest is given. An NQR line leaves out the hyperfine field of that order, which would split it.", "The remaining notes are on the crystal's structure and ground state.", "r²SCAN can choose the wrong magnetic order, or give one to a crystal that really has none."], "caution": "Some of these results are doubtful; see the notes after them.", "values": {"sites": {"Sn": {"Vzz_1e21_V_per_m2": 0.76, "asymmetry": 0.0}, "Nb1": {"Vzz_1e21_V_per_m2": 0.51, "asymmetry": 0.0, "Vzz_axis": "along c", "isotope": "93Nb", "quadrupole_coupling_size_MHz": 3.95, "highest_NQR_line_MHz": 0.658}, "Nb2": {"Vzz_1e21_V_per_m2": -0.75, "asymmetry": 0.0, "Vzz_axis": "along c", "isotope": "93Nb", "quadrupole_coupling_size_MHz": 5.82, "highest_NQR_line_MHz": 0.97}, "Nb3": {"Vzz_1e21_V_per_m2": -10.5, "asymmetry": 0.0, "Vzz_axis": "along c", "isotope": "93Nb", "quadrupole_coupling_size_MHz": 81.5, "highest_NQR_line_MHz": 13.6}, "P1": {"Vzz_1e21_V_per_m2": 1.48, "asymmetry": 0.57}, "P2": {"Vzz_1e21_V_per_m2": 1.64, "asymmetry": 0.84}, "O1": {"Vzz_1e21_V_per_m2": 9.7, "asymmetry": 0.05, "isotope": "17O", "quadrupole_coupling_size_MHz": 6.0, "highest_NQR_line_MHz": 1.8}, "O2": {"Vzz_1e21_V_per_m2": 9.4, "asymmetry": 0.05, "isotope": "17O", "quadrupole_coupling_size_MHz": 5.82, "highest_NQR_line_MHz": 1.75}, "O3": {"Vzz_1e21_V_per_m2": 9.66, "asymmetry": 0.1, "isotope": "17O", "quadrupole_coupling_size_MHz": 5.98, "highest_NQR_line_MHz": 1.79}, "O4": {"Vzz_1e21_V_per_m2": 11.6, "asymmetry": 0.2, "isotope": "17O", "quadrupole_coupling_size_MHz": 7.17, "highest_NQR_line_MHz": 2.13}, "O5": {"Vzz_1e21_V_per_m2": 9.42, "asymmetry": 0.04, "isotope": "17O", "quadrupole_coupling_size_MHz": 5.83, "highest_NQR_line_MHz": 1.75}, "O6": {"Vzz_1e21_V_per_m2": 9.81, "asymmetry": 0.06, "isotope": "17O", "quadrupole_coupling_size_MHz": 6.07, "highest_NQR_line_MHz": 1.82}, "O7": {"Vzz_1e21_V_per_m2": 9.65, "asymmetry": 0.11, "isotope": "17O", "quadrupole_coupling_size_MHz": 5.98, "highest_NQR_line_MHz": 1.79}, "O8": {"Vzz_1e21_V_per_m2": 11.9, "asymmetry": 0.2, "isotope": "17O", "quadrupole_coupling_size_MHz": 7.36, "highest_NQR_line_MHz": 2.19}}}, "structure": {"cell": {"a": 8.706, "c": 22.192}, "sites": [["Sn", "3a", 0, 0, -0.0005], ["Nb", "3a", 0, 0, 0.216], ["Nb", "3a", 0, 0, 0.4991], ["Nb", "3a", 0, 0, 0.7143], ["P", "9b", 0.0049, 0.2839, 0.1056], ["P", "9b", 0.0022, 0.7153, 0.6076], ["O", "9b", 0.0101, 0.8211, 0.5512], ["O", "9b", 0.0092, 0.819, 0.2651], ["O", "9b", 0.0484, 0.2138, 0.7636], ["O", "9b", 0.0589, 0.2152, 0.0513], ["O", "9b", 0.1546, 0.4757, 0.1162], ["O", "9b", 0.158, 0.4789, 0.8291], ["O", "9b", 0.1637, 0.707, 0.3297], ["O", "9b", 0.1773, 0.7184, 0.6123]], "relaxed_in": "r²SCAN", "starting_structure": "a guess, made by putting other elements into another crystal's structure, and relaxing or resizing it with learned potentials"}, "ground_state": {"method": "r²SCAN", "program": "dft", "energy_above_hull_meV_per_atom": 0, "magnetic_order": "ferromagnetic"}, "notes_on_the_results": {"notes": ["By Löwdin's projections, Nb1's d orbitals hold 2.89 electrons, and dxy + dx²−y² − (dxz + dyz)/2 − dz² is 0.00, with z along the axis of Vzz; Nb2's d orbitals hold 2.91 electrons, and dxy + dx²−y² − (dxz + dyz)/2 − dz² is −0.06, with z along the axis of Vzz; Nb3's d orbitals hold 2.99 electrons, and dxy + dx²−y² − (dxz + dyz)/2 − dz² is −0.50, with z along the axis of Vzz. These counts move charge from anions to cations, so they compare only between sites with like neighbours, and to about 0.03 electron. A positive imbalance makes Vzz more positive, but uneven p orbitals, which aren't counted, often outweigh it.", "Where the asymmetry is near 1, Vzz's sign and axis say little.", "The remaining notes are on the crystal's structure and ground state.", "Without a U, the gap in r²SCAN of a compound with moments on an open d shell can be several times too narrow."]}, "run_times": {"this_property": ["r²SCAN single point with electric field gradients (34 atoms, 98 k-points, spin-polarised): 76 s on 16 vCPUs (AMD EPYC).", "r²SCAN single point (34 atoms, 98 k-points, spin-polarised): 61 s on 16 vCPUs (AMD EPYC).", "Together these used 37 vCPU-minutes."]}}